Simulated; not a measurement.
{"formula": "CaTe2O5", "space_group": "P2_1/c", "property": "the electronic and static permittivities, Born charges and optical vibrations at Γ", "method": {"name": "the dielectric response, starting from the crystal as relaxed in PBE", "program": "our DFT code", "run_in": "PBE", "as_run": ["Our DFT code calculated the response to a field and the vibrations at Γ by perturbation theory in PBE, for the relaxed crystal."], "by_quantity": ["birefringence: PBE, of the electrons alone, at long wavelengths; in size", "refractive index: PBE, of the electrons alone, at long wavelengths"], "in_general": "Perturbation theory gives the electronic permittivity and, except in most magnets, the Born charges. Where it can't take the ground state's functional, another stands in. Harmonic vibrations give the ions' part. Against measurements, r²SCAN's electronic permittivity was typically 5% off (HSE06's 2%), at worst 31% high or 66% low, and the top frequency 3%. Across 120 crystals, r²SCAN's static permittivity was typically 4% off below 20, and 21% above. Our DFT code gives the electrons' response and force constants. A repeat uses VASP. Our own scripts take slopes where runs give only forces or Berry phases, impose symmetry and sum rules, find the modes, and apply Gonze and Lee's formulas."}, "notes": ["Our DFT code calculated the response to a field and the vibrations at Γ by perturbation theory in PBE, for the relaxed crystal."], "values": {"electronic_permittivity": 3.66, "static_permittivity": 13.5, "refractive_index": 1.913, "birefringence": 0.197, "lowest_optical_vibration_at_Γ_in_cm⁻¹": 47, "highest_vibration_at_Γ_without_the_longitudinal_shift_in_cm⁻¹": 752, "highest_vibration_at_Γ_with_the_longitudinal_shift_in_cm⁻¹": 752}, "structure": {"cell": {"a": 9.673, "b": 5.878, "c": 11.195, "beta": 114.08}, "sites": [["Ca", "4e", 0.0277, 0.1942, 0.1418], ["Te", "4e", 0.255, 0.6777, 0.2156], ["Te", "4e", 0.3484, 0.1373, 0.4871], ["O", "4e", 0.1152, 0.6449, 0.5822], ["O", "4e", 0.1326, 0.5132, 0.2804], ["O", "4e", 0.2072, 0.5207, 0.8408], ["O", "4e", 0.2226, 0.0913, 0.5943], ["O", "4e", 0.4729, 0.6077, 0.089]], "relaxed_in": "PBE", "starting_structure": "a measured one from the Crystallography Open Database"}, "notes_on_the_results": {"notes": ["Electronic permittivity ε∞, with the ions held: 3.36 along b, and from 3.50 to 4.12 in the plane of a and c, with a mean of 3.66. Well below the gap and above the vibrations, the mean gives a refractive index of 1.913, and the birefringence is 0.197.", "Born charges in e, as means over directions, with their range over an element's sites: Ca +2.69, Te +3.40 to +3.48, O −2.22 to −1.68.", "Static permittivity, with the ions free and the cell held: 10.2 along b, and from 9.28 to 20.9 in the plane of a and c, with a mean of 13.5. Of the 9.80 that the ions add to the mean, 1.64 comes from the vibration at 53 cm⁻¹ (kinetic energy 67% Te, 21% O and 12% Ca) and 0.97 from that at 232 cm⁻¹ (69% Ca, 16% Te and 16% O). The lowest vibration that adds 0.1 or more is at 51 cm⁻¹ (82% Te and 15% O), and adds 0.10. The polar vibrations' mean frequency, weighted by what each adds and taken over inverse squares, is 95 cm⁻¹.", "Optical vibrations at Γ, without the longitudinal shift, run from 47 to 752 cm⁻¹, and number 93. The lowest one's kinetic energy is 69% Te, 19% O and 12% Ca, and the highest one's 92% O. With the field that a long polar wave brings, the highest frequency in any direction is 752 cm⁻¹."]}, "run_times": {"this_calculation": ["Our DFT code, PBE DFPT Γ-point phonons, permittivity and Born charges with their ground state (32 atoms, 16 k-points, 96-point k-mesh for the field's response in a reduced basis): 20 min on 16 vCPUs (AMD EPYC)."]}}